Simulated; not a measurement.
{"formula": "SrPdPt2", "space_group": "R-3m", "property": "electric field gradients and quadrupole couplings", "method": {"name": "r²SCAN", "program": "our DFT code", "known_error": "These runs use's own PAW data, which differ from the ground state's."}, "notes": ["The gradients are for atoms at rest. Vzz is the tensor's principal value of largest size. A coupling is the size of eQVzz/h, for the isotope's tabulated quadrupole moment Q (Stone, IAEA, INDC(NDS)-0833, 2021). A site's number counts its element's sites in the structure's order.", "Spin–orbit coupling is left out, which can move the gradients at and beside Pt. In our tests it moved some heavy elements' by next to nothing, and Bi's in Bi₂Se₃ by over half.", "We haven't compared a gradient at Pt with measurement, so the known error doesn't cover it."], "caution": "Some of these results are doubtful; see the notes after them.", "values": {"sites": {"Sr1": {"Vzz_1e21_V_per_m2": 5.88, "asymmetry": 0.0, "isotope": "87Sr", "quadrupole_coupling_size_MHz": 43.4, "highest_NQR_line_MHz": 7.23}, "Sr2": {"Vzz_1e21_V_per_m2": -0.07, "asymmetry": 0.0, "isotope": "87Sr", "quadrupole_coupling_size_MHz": 0.531, "highest_NQR_line_MHz": 0.089}, "Pd1": {"Vzz_1e21_V_per_m2": -9.51, "asymmetry": 0.0, "isotope": "105Pd", "quadrupole_coupling_size_MHz": 152, "highest_NQR_line_MHz": 45.5}, "Pd2": {"Vzz_1e21_V_per_m2": -5.36, "asymmetry": 0.0, "isotope": "105Pd", "quadrupole_coupling_size_MHz": 85.5, "highest_NQR_line_MHz": 25.6}, "Pt": {"Vzz_1e21_V_per_m2": -20.0, "asymmetry": 0.61, "Vzz_axis": "at 43° to its shortest bond (to Pd)"}}}, "structure": {"cell": {"a": 5.454, "c": 26.865}, "sites": [["Sr", "3a", 0, 0, 0], ["Sr", "6c", 0, 0, 0.1407], ["Pd", "3b", 0, 0, 0.5], ["Pd", "6c", 0, 0, 0.3321], ["Pt", "18h", 0.1659, 0.8341, 0.2501]], "relaxed_in": "r²SCAN", "starting_structure": "a calculated one from the Open Quantum Materials Database"}, "ground_state": {"method": "r²SCAN", "program": "our DFT code", "energy_above_hull_meV_per_atom": 4, "magnetic_order": "none"}, "notes_on_the_results": {"notes": ["At Pt, a coarser mesh of k-points changes the gradient by 8%.", "By Löwdin's projections in our DFT code, Pt's d orbitals hold 9.01 electrons, and dxy + dx²−y² − (dxz + dyz)/2 − dz² is +0.19, with z along the axis of Vzz. These counts move charge from anions to cations, so they compare only between sites with like neighbours, and to about 0.03 electron. A positive imbalance makes Vzz more positive, but uneven p orbitals, which aren't counted, often outweigh it.", "The gradient at Pd1, Pd2 and Pt is what is left of large parts that cancel. In our repeats of gradients over 0.3 × 10²¹ V/m² that passed our other checks, our DFT code's and VASP's sizes differed by over a quarter at 3 of 36 sites of Pd.", "At Sr1, Sr2, Pd1 and Pd2, a coarser mesh of k-points may change the gradient by up to a quarter, or by 0.04 × 10²¹ V/m² where it is small."]}, "run_times": {"this_property": ["Our DFT code, r²SCAN single point with electric field gradients (12 atoms, 864 k-points): 93 s on 4 vCPUs (Intel Xeon).", "Our DFT code, r²SCAN single point with electric field gradients on a coarser k-mesh as a check (12 atoms, 500 k-points): 23 s on 4 vCPUs (Intel Xeon).", "Our DFT code, r²SCAN single point (12 atoms, 500 k-points): 41 s on 4 vCPUs (AMD EPYC).", "Together these used 10 vCPU-minutes."]}}